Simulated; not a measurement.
{"formula": "ZrAgGa", "space_group": "P-62m", "property": "electric field gradients and quadrupole couplings", "method": {"name": "r²SCAN", "program": "dft", "known_error": "In our tests on 74 crystals, 83 quadrupole couplings of various elements lay typically 10% from the measured ones, and within 25% four times in five, though small ones can be far off."}, "notes": ["The gradients are for atoms at rest. Vzz is the tensor's principal value of largest size. A coupling is the size of eQVzz/h, for the isotope's tabulated quadrupole moment Q (Stone, IAEA, INDC(NDS)-0833, 2021). A site's number counts its element's sites in the structure's order."], "caution": "Some of these results are doubtful; see the notes after them.", "values": {"sites": {"Zr": {"Vzz_1e21_V_per_m2": -4.18, "asymmetry": 0.95, "isotope": "91Zr", "quadrupole_coupling_size_MHz": 17.8, "highest_NQR_line_MHz": 4.74}, "Ag": {"Vzz_1e21_V_per_m2": -1.75, "asymmetry": 0.55}, "Ga1": {"Vzz_1e21_V_per_m2": -0.91, "asymmetry": 0.0, "Vzz_axis": "along c", "isotope": "69Ga", "quadrupole_coupling_size_MHz": 3.75, "highest_NQR_line_MHz": 1.87}, "Ga2": {"Vzz_1e21_V_per_m2": -2.63, "asymmetry": 0.0, "Vzz_axis": "along c", "isotope": "69Ga", "quadrupole_coupling_size_MHz": 10.9, "highest_NQR_line_MHz": 5.44}}}, "structure": {"cell": {"a": 6.862, "c": 4.022}, "sites": [["Zr", "3f", 0.4231, 0, 0], ["Ag", "3g", 0.7501, 0, 0.5], ["Ga", "1a", 0, 0, 0], ["Ga", "2d", "1/3", "2/3", 0.5]], "relaxed_in": "r²SCAN", "starting_structure": "a calculated one from the Alexandria database"}, "ground_state": {"method": "r²SCAN", "program": "dft", "energy_above_hull_meV_per_atom": 75, "magnetic_order": "none"}, "notes_on_the_results": {"notes": ["By Löwdin's projections, Ga1's p orbital along the axis of Vzz holds 1.00 electrons, and the two across it 0.96 each on average; Ga2's p orbital along the axis of Vzz holds 0.94 electrons, and the two across it 0.96 each on average. These counts move charge from anions to cations, so they compare only between sites with like neighbours, and to about 0.03 electron. In our tests an imbalance of under 0.2 electron followed the gradient poorly.", "At Zr and Ag, a coarser mesh of k-points may change the gradient by up to a quarter, or by 0.04 × 10²¹ V/m² where it is small.", "Where the asymmetry is near 1, Vzz's sign and axis say little."]}, "run_times": {"this_property": ["r²SCAN single point with electric field gradients (9 atoms, 2,880 k-points): 22 s on 16 vCPUs (AMD EPYC).", "r²SCAN single point with electric field gradients (9 atoms, 1,600 k-points): 49 s on 4 vCPUs (AMD EPYC).", "r²SCAN single point (9 atoms, 588 k-points): 28 s on 4 vCPUs (AMD EPYC).", "Together these used 11 vCPU-minutes."]}}